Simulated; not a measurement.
{"formula": "Lu2ZnO4", "space_group": "C2/m", "property": "surface energy and band edges", "of": {"face": "(0 0 1)", "termination": "O, with Lu at 1.00 Å beneath it as cut"}, "method": {"name": "r²SCAN on a slab, with HSE06 for the band edges that are marked so", "program": "dft", "known_error": "In our tests on ten faces, ionisation energies were on average 0.4 eV off in HSE06 and 0.8 in r²SCAN, and up to 1.1 and 1.7 too low (MgO), and seven faces' affinities 0.3 and 0.4 eV off on average, and up to 0.9 and 1.2; the surface energy is untested."}, "notes": ["The band edges are the crystal's own, and leave out the face's states in the gap.", "The cut breaks 8.8 Lu–O (2.17 Å) bonds per nm², for the two new faces together.", "The slab is bare and stoichiometric. A learned potential (PET-OMat) chose its cut and starting positions, from which r²SCAN relaxed it, with its middle held. A reconstruction may have been missed.", "The remaining notes are on the crystal's structure and ground state.", "The gap in r²SCAN is typically 20 to 30% too narrow, by our tests."], "caution": "The crystal's structure or ground state is in some doubt; see the notes after the results.", "values": {"surface_energy_J_per_m2": 0.94, "ionisation_energy_eV": 6.38, "electron_affinity_eV": 3.15, "ionisation_energy_hse06_eV": 7.14, "electron_affinity_hse06_eV": 2.74, "gap_at_face_eV": 3.04, "filled_surface_states_above_valence_top_eV": 0.2, "tensile_surface_stress_averaged_over_directions_N_per_m": 1.2, "outer_atoms_move_out_from_slab_middle_A": {"O": -0.07}}, "structure": {"cell": {"a": 13.191, "b": 3.449, "c": 9.628, "beta": 121.97}, "sites": [["Lu", "4i", 0.1124, 0, 0.4523], ["Lu", "4i", 0.3426, 0, 0.1866], ["Zn", "4i", 0.3508, 0, 0.7909], ["O", "4i", 0.0823, 0, 0.654], ["O", "4i", 0.2536, 0, 0.3692], ["O", "4i", 0.3001, 0, 0.9357], ["O", "4i", 0.4573, 0, 0.721]], "relaxed_in": "r²SCAN", "starting_structure": "a guess, made by putting other elements into a structure that a learned potential had relaxed, and scaling its cell", "slab": {"atoms": 42, "thickness_A": 24.5, "surface_cell": {"a": 3.45, "b": 6.82, "gamma": 104.7}}}, "ground_state": {"method": "r²SCAN", "program": "dft", "energy_above_hull_meV_per_atom": 79, "magnetic_order": "none"}, "notes_on_the_results": {"notes": ["The remaining notes are on the crystal's structure and ground state.", "The crystal's relaxation moved far from the starting structure."]}, "run_times": {"this_property": ["The learned potential PET-OMat, first guess at the structure, which DFT may not use (14 atoms): 10 s on 4 vCPUs (Intel Xeon).", "The learned potential PET-OMat, screening and relaxations of candidate slabs, 3 runs (at most 128 atoms): from 60 s (1 face) to 6.9 min (16 faces) on 16 vCPUs (AMD EPYC), summing to 9.0 min.", "r²SCAN relaxation in a fixed cell, 8 runs (cell with vacuum): from 20 s (28 atoms, 10 k-points, 5 steps) to 94 s (112 atoms, 4 k-points, 5 steps) on 16 vCPUs (Intel Xeon), summing to 6.0 min.", "r²SCAN single point, 7 runs: from 19 s (14 atoms, 54 k-points) to 52 s (28 atoms, 18 k-points, cell with vacuum) on 4 vCPUs (Intel Xeon), summing to 3.7 min.", "r²SCAN single point, 8 runs (cell with vacuum): from 20 s (42 atoms, 18 k-points) to 89 s (112 atoms, 6 k-points) on 16 vCPUs (Intel Xeon), summing to 6.7 min.", "r²SCAN single point with band energies, 4 runs (cell with vacuum): from 62 s (42 atoms, 18 k-points, bands at 31 k-points) to 3.3 min (112 atoms, 6 k-points, bands at 17 k-points) on 16 vCPUs (Intel Xeon), summing to 8.6 min.", "r²SCAN single point with band energies, 2 runs (14 atoms, bands at 1 k-point): 10 s (36 k-points) and 12 s (48 k-points) on 4 vCPUs (Intel Xeon).", "HSE06 single point with band energies (14 atoms, 36 k-points, bands at 1 k-point): 18 s on 16 vCPUs (Intel Xeon).", "HSE06 single point, 4 runs (cell with vacuum): from 60 s (28 atoms, 8 k-points) to 6.4 min (70 atoms, 4 k-points) on 16 vCPUs, summing to 12 min.", "Together these used 12 vCPU-hours.", "These runs were for 4 cuts of its faces together."]}}